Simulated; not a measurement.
{"title": "A matched pair for the selective deposition of Ru: Ru(tmm)(CO)₃, with SiMe₃(NMe₂) as the inhibitor, on Cl-covered Cu and on SiO₂", "precursor": "Ru(tmm)(CO)₃ [tricarbonyl(trimethylenemethane)ruthenium]", "inhibitor": "SiMe₃(NMe₂) [(dimethylamino)trimethylsilane]", "co-reactant": "H₂ [hydrogen]", "series": ["Selective deposition: Ru(tmm)(CO)₃ [tricarbonyl(trimethylenemethane)ruthenium], after SiMe₃(NMe₂) [(dimethylamino)trimethylsilane], on two surfaces. The first is each member in turn, and the second is amorphous SiO₂ with 4.1 OH per nm²"], "method": "Plane-wave PAW DFT, on periodic slabs. Learned potentials quenched any glass and proposed the poses and paths, and r²SCAN+rVV10 refined the lowest, so it gives the structures, bond lengths and charges. The other functionals' energies are single points on those structures, with hybrids only where the slab has a gap. A lower pose or path may exist, and only a few sorts of first reaction were searched. On a layer those were up to three sorts at what is left of the surface, and one attack on the inhibitor.", "known_errors": "Such calculations failed our test of whether they predict a measured selectivity. A kinetic rule, which we fixed beforehand, turned their energies into a call of growth on one surface, on the other, or with no selectivity. It was right for 22 of 50 published cases (44%), where always saying “no selectivity” is right for 25. Of the 25 selective cases it got 6 and had 3 backwards, and it called 9 of the other 25 selective. Where all the functionals agreed it was right for 19 of 38. On 24 further cases it got 11, as does that same guess. This tests the slabs, the energies and that rule together, and says nothing of any one energy's accuracy. The simpler comparisons of rates that are given here weren't tested themselves, and neither they nor the methods' agreement should be read as a forecast of whether or where a film grows. Each surface is one small, ideal patch, which is taken to stay as it is. A rate is that of the most reactive site that was found, however scarce, so a face with few such sites can seem as reactive as one with many. Steps, grain boundaries, dirt, later reactions, the precursor's decomposition in the gas and the growth of nuclei are left out, so a ratio of first steps' rates isn't a film's selectivity. This method's transition states missed our check against measurements: r²SCAN+rVV10 put 18 of 19, mostly of small molecules on silicon and metals, lower against the gas than experiments do, and was off by 0.38 eV on average (76% of their mean size, or 3.7 decades in a rate at 250 °C), and rev-vdW-DF2 by 0.30 eV (59%). A second check judged r²SCAN+rVV10's mean errors by pass marks that we fixed beforehand. Its measurements are mostly of small molecules, and its desorptions mostly of weakly bound ones, near 200 K. The 55 free-energy barriers to desorption from metals were 22% off, mostly too high, which passes, but is no better than guessing one value for all (rev-vdW-DF2 was 30% off, mostly too low, and misses). Without Au and Ag r²SCAN+rVV10's error is 32%, which would miss. The 31 on bare oxides and graphite were 18% off, which passes (rev-vdW-DF2 was 29% off, and misses). The 20 prefactors of desorption were 1.5 decades off, mostly too high, which only just passes, but is no better than guessing one value for all. The 16 free-energy barriers to a first reaction on metals were 26% off, mostly too low, which misses (rev-vdW-DF2 was 26% off, mostly too low, and misses). The 14 free-energy barriers to a layer's decomposition on metals were 51% off, mostly too high, which misses, and is no better than guessing one value for all (rev-vdW-DF2 was 50% off, and misses). The worst was four times too high, in a perfect layer that left its fragments no free site, and 3 more layers gave no value. The 10 chances that a precursor reacts at a collision were 4.2 decades off, too high in 8, which misses, and is no better than guessing one value for all (rev-vdW-DF2 was 4.0 decades off, too high in 8, and misses). About half of those references are our estimates from the dose that saturates a face, whereas the calculation is for its best site. The 12 chances that H₂ or CH₄ reacts at a collision with a metal were 1.6 decades off, too high in 12, which passes (rev-vdW-DF2 was 1.0 decades off, too high in 10, and passes). The 43 full layers' densities were 27% off, which misses. On metals the outcome was right for 42 of 43 molecules that react on heating, and 18 of 27 that leave whole, which misses. Another 5 of its slowest cases hadn't ended. No rate was checked for a precursor of Mo, Ru or Hf, on a native oxide, or for any precursor on a layer. The SiO₂ slab isn't in its lowest form. The values here count from the slab as it was prepared, unless they say otherwise.", "definitions": "Energies are electronic ones, in eV, with no zero-point term. A binding energy, a top and a reaction energy count from the surface and the molecule apart, and are negative where they lie lower. A reaction's top is its highest saddle, or what stands in for one, and its products may lie higher still. Its barrier is that top above the whole molecule's bound state, as it's given. No barrier was searched between that state and the gas or a path's start, so the desorption barrier is taken as the binding's size. A reaction's values are those of the site where its path was followed, and its product may lie lower at another. A table of the fastest reaction's rates takes each method's own fastest at each temperature. But on a layer each reaction's way in from the gas was followed too, and gives the top where it's the harder step. A layer's loss counts from the intact layer, with any co-reactant apart. It's that of one of the better-held molecules, so a weaker one may go sooner, and the last ones later. A method that has no value for it is given r²SCAN+rVV10's in the fates. Those and the uptakes are a freshly dosed layer's, before any co-reactant. A star marks what is bound to the surface, and ·H a molecule or ligand that has taken up a hydrogen.", "rates": {"about": "Rates are by transition-state theory, from each named method's energies on r²SCAN+rVV10's structures, with a value for each temperature. The spread is the range of the methods' logarithms. rev-vdW-DF2 and optB88-vdW are close kin, so their agreement shows little. Gases are ideal, with their translation, rigid rotation, symmetry number and spin. Calculated vibrations are r²SCAN+rVV10's harmonic ones, of the whole molecule and of the surface's light atoms that it engages. A small imaginary one counts as real, and any under 50 cm⁻¹ is raised to that. Estimated vibrations come from a rule of ours, which turns a gas's rigid motions into soft vibrations and is fitted to calculated ones, so their prefactors are only typical ones. On 919 calculated states, most of them outside that fit, it misses the free energy's thermal part by 12% on average (about 13-fold in a rate at 280 °C), and by far more with bulky ligands, so it's shifted to match a like calculated state where there is one. For a bulky precursor that is bonded or reacting on an insulator's layer, that shift instead comes from fits of ours to how tightly its structure is held, made on about 4,000 calculated states. With each face left out in turn, they miss those states' thermal part by 5% on average (about threefold in a rate at 250 °C). They're less sure in the most crowded states, and at a top that is no saddle. Every site is taken to cover 0.2 nm², to match the calculated one, to ignore its neighbours and to trap each molecule that strikes it while it's empty. Desorption follows from that by detailed balance. “At once” marks a constant over kT/h, about 10¹³ s⁻¹, where this theory fails and no spread is given. A reaction's rate is how fast an unreacted site is converted for good, if that were its only reaction. A product can fall back until its by-product leaves, or until a further step uses it up, which is assumed to take a second. Only the time that a site spends unreacted is counted, so a rate can exceed that step's. A layer's group that leaves as a molecule counts as lost only once it's in the gas. An H atom that splits off an arriving molecule on a metal is assumed not to return. The rate includes the wait for a molecule, so it can't exceed the collisions, and methods that all reach that limit may still differ on the barrier. Tunnelling, other conformers and a weakly bound molecule's free gliding are left out, so the spread isn't the whole error. These are single steps on an ideal face, and not rates of growth.", "celsius": [150, 250, 350], "pressures_Pa": {"precursor": 10, "inhibitor": 100, "co-reactant": 100}}, "surfaces": {"Cl-covered Cu": {"is": "Cu(100), with half a layer of Cl in fourfold hollows (c(2×2))", "work_function_eV": {"r²SCAN+rVV10": 5.36}}, "SiO₂": {"is": "amorphous SiO₂ with 4.1 OH per nm²", "note": "This is one patch of 1.5 nm² of one glass, whose sites differ from each other and from other patches'. It has strained small rings, and hollows about 5 Å deep.", "its_form_here": "These are the values of another form of the surface, 0.02 eV below the prepared one in r²SCAN+rVV10, to which it relaxed once a molecule was taken off.", "slab's_band_edges_from_the_vacuum_eV": {"r²SCAN+rVV10": {"highest_filled": -7.92, "lowest_empty": -1.73}, "HSE06-D3(BJ)": {"highest_filled": -8.86, "lowest_empty": -1.55}}}}, "precursor_on_the_clean_surfaces": {"Cl-covered Cu": {"cell": "1.01 nm², 72 atoms before the gas, 4×4 k-points and 540 eV", "whole_molecule": {"held_by": "no bond or hydrogen bond, going by distances", "shortest_distances_Å": {"its C to the face's Cl": 3.37}, "bader_charge_of_the_bound_molecule_e": -0.01, "binding_energy_eV": {"r²SCAN+rVV10": -0.47, "rev-vdW-DF2": -0.38, "optB88-vdW": -0.56, "spread": "0.18 eV (38%)"}, "vibrations": "calculated", "desorption": {"log10_rate_constant_per_second": {"r²SCAN+rVV10": [12.5, "at once", "at once"], "rev-vdW-DF2": ["at once", "at once", "at once"], "optB88-vdW": [11.5, 12.5, "at once"]}}}, "fastest_reaction_by_r²SCAN+rVV10_at_250_C": {"equation": "Ru(tmm)(CO)₃ → Ru(tmm)(CO)₂* + CO*, and then CO leaves to the gas", "doubts": ["Some of these results are doubtful; see the notes after them."], "sort": "scission of its Ru–CO bond", "lengths_at_its_top_Å": {"Ru–C, parting": 2.95}, "reaction_energy_with_the_by_product_in_the_gas_eV": {"r²SCAN+rVV10": 1.74, "rev-vdW-DF2": 1.54, "optB88-vdW": 1.14, "spread": "0.60 eV (34%)"}, "desorption_barrier_of_the_by_product_eV": {"r²SCAN+rVV10": 0.83, "rev-vdW-DF2": 0.7, "optB88-vdW": 0.7, "spread": "0.13 eV (16%)"}, "vibrations": "calculated", "log10_prefactor_per_second_at_250_C": 13.1, "notes_on_the_results": {"doubts": ["A stretch of its way has no located saddle, and a higher one may lie there.", "Its by-product was taken away and the rest relaxed. A short scan of any bond that held it met nothing harder than the reaction itself, but no saddle was searched for, so the rate is an upper limit.", "Its reaction energy is that of a lower form of the product, to which no way was calculated."]}}, "other_reactions": [{"equation": "Ru(tmm)(CO)₃ → C₇H₅O₃Ru* + H*, by C–H scission, on the face's metal atoms", "doubts": ["Some of these results are doubtful; see the notes after them."], "r²SCAN+rVV10": {"reaction_energy_eV": 2.06}, "notes_on_the_results": {"doubts": ["A stretch of its way has no located saddle, and a higher one may lie there."]}}]}, "SiO₂": {"cell": "1.45 nm², 101 atoms before the gas, 1×1 k-points and 540 eV", "whole_molecule": {"held_by": "1 hydrogen bond between its O and the face's H", "shortest_distances_Å": {"its O to the face's H": 2.04}, "bader_charge_of_the_bound_molecule_e": 0.04, "binding_energy_eV": {"r²SCAN+rVV10": -0.86, "rev-vdW-DF2": -0.73, "optB88-vdW": -1.06, "HSE06-D3(BJ)": -0.93, "ωB97M-V": -0.89, "spread": "0.33 eV (38%)"}, "vibrations": "calculated", "desorption": {"log10_prefactor_per_second_at_250_C": 17.6, "log10_rate_constant_per_second": {"r²SCAN+rVV10": [8.8, 10.5, 11.6], "rev-vdW-DF2": [10.3, 11.7, 12.7], "optB88-vdW": [6.3, 8.5, 9.9], "HSE06-D3(BJ)": [7.9, 9.8, 11.0], "ωB97M-V": [8.4, 10.2, 11.4], "spread": [4.0, 3.2, 2.8]}}}, "fastest_reaction_by_r²SCAN+rVV10_at_250_C": {"equation": "O–H* + Ru(tmm)(CO)₃ → O–Ru(CO)₃(tmm·H)*", "doubts": ["Some of these results are doubtful; see the notes after them."], "sort": "addition of the face's O–H to its tmm ligand and its Ru", "lengths_at_its_top_Å": {"O–H, parting": 1.51, "H–C, forming": 1.3, "Ru–O, forming": 3.41}, "bader_charge_of_the_gas's_atoms_at_its_end_e": 0.73, "reaction_energy_eV": {"r²SCAN+rVV10": -1.23, "rev-vdW-DF2": -1.05, "optB88-vdW": -1.39, "HSE06-D3(BJ)": -1.19, "ωB97M-V": -1.33, "spread": "0.34 eV (28%)"}, "vibrations": "calculated", "log10_prefactor_per_second_at_250_C": 12.0, "notes_on_the_results": {"doubts": ["By r²SCAN+rVV10 at 250 °C its product mostly falls back, so its rate rests on the assumed further step, and would be higher if that is quicker.", "Its reaction energy is that of a lower form of the product, to which no way was calculated."]}}, "other_reactions": [{"equation": "Ru(tmm)(CO)₃ → Ru(tmm)(CO)₂* + CO", "doubts": ["Some of these results are doubtful; see the notes after them."], "r²SCAN+rVV10": {"reaction_energy_with_the_by_product_in_the_gas_eV": 0.93}, "notes_on_the_results": {"doubts": ["Its saddle is very loose, or another motion's."]}}]}}, "inhibitor_on_the_clean_surfaces": {"Cl-covered Cu": {"cell": "1.01 nm², 72 atoms before the gas, 4×4 k-points and 510 eV", "whole_molecule": {"held_by": "no bond or hydrogen bond, going by distances", "shortest_distances_Å": {"its N to the face's Cl": 3.16}, "bader_charge_of_the_bound_molecule_e": 0.12, "binding_energy_eV": {"r²SCAN+rVV10": -0.58, "rev-vdW-DF2": -0.55, "optB88-vdW": -0.76, "spread": "0.21 eV (36%)"}, "vibrations": "calculated", "desorption": {"log10_prefactor_per_second_at_250_C": 16.9, "log10_rate_constant_per_second": {"r²SCAN+rVV10": [11.1, 12.3, 13.0], "rev-vdW-DF2": [11.5, 12.6, "at once"], "optB88-vdW": [10.6, 11.6]}}}, "fastest_reaction_by_r²SCAN+rVV10_at_250_C": {"equation": "SiMe₃(NMe₂) → C₅H₁₄NSi* + H*, by C–H scission, on the face's metal atoms", "doubts": ["Some of these results are doubtful; see the notes after them."], "sort": "scission of one of its C–H bonds on the face's metal atoms", "lengths_at_its_top_Å": {"C–H, parting": 1.81}, "bader_charge_of_the_gas's_atoms_at_its_end_e": 0.45, "reaction_energy_eV": {"rev-vdW-DF2": 0.23, "optB88-vdW": 0.05}, "vibrations": "calculated", "log10_prefactor_per_second_at_250_C": 11.4, "notes_on_the_results": {"doubts": ["By r²SCAN+rVV10 at 250 °C its H could return within a second, so its rate holds only if that H is carried off."]}}, "other_reactions": [{"equation": "SiMe₃(NMe₂) → C₅H₁₄NSi* + H*, by C–H scission, with the H going to the face's Cl", "doubts": ["Some of these results are doubtful; see the notes after them."], "r²SCAN+rVV10": {"reaction_energy_eV": 0.99}, "notes_on_the_results": {"doubts": ["At 250 °C its product mostly falls back.", "Its reaction energy is that of a lower form of the product, to which no way was calculated."]}}]}, "SiO₂": {"cell": "1.45 nm², 101 atoms before the gas, 1×1 k-points and 540 eV", "whole_molecule": {"held_by": "1 hydrogen bond between its N and the face's H", "shortest_distances_Å": {"its N to the face's H": 1.61}, "its_most_stretched_bond": "Si–N, by 3%", "bader_charge_of_the_bound_molecule_e": 0.12, "binding_energy_eV": {"r²SCAN+rVV10": -1.08, "rev-vdW-DF2": -1.06, "optB88-vdW": -1.3, "HSE06-D3(BJ)": -1.18, "ωB97M-V": -1.06, "spread": "0.24 eV (22%)"}, "vibrations": "calculated", "desorption": {"log10_prefactor_per_second_at_250_C": 18.4, "log10_rate_constant_per_second": {"r²SCAN+rVV10": [6.5, 8.8, 10.3], "rev-vdW-DF2": [6.8, 9.0, 10.5], "optB88-vdW": [4.0, 6.7, 8.6], "HSE06-D3(BJ)": [5.4, 7.9, 9.6], "ωB97M-V": [6.9, 10.6]}}}, "fastest_reaction_by_r²SCAN+rVV10_at_250_C": {"equation": "O–H* + SiMe₃(NMe₂) → O–SiMe₃* + HNMe₂", "doubts": ["Some of these results are doubtful; see the notes after them."], "sort": "exchange of its NMe₂ with the face's O–H", "lengths_at_its_top_Å": {"O–H, parting": 2.16, "H–N, forming": 1.02, "Si–O, forming": 1.93}, "reaction_energy_with_the_by_product_in_the_gas_eV": {"r²SCAN+rVV10": -0.99, "rev-vdW-DF2": -0.92, "optB88-vdW": -1.02, "HSE06-D3(BJ)": -1.01, "ωB97M-V": -1.0, "spread": "0.10 eV (10%)"}, "desorption_barrier_of_the_by_product_eV": {"r²SCAN+rVV10": 0.51, "rev-vdW-DF2": 0.47, "optB88-vdW": 0.66, "HSE06-D3(BJ)": 0.54, "ωB97M-V": 0.54, "spread": "0.19 eV (37%)"}, "vibrations": "calculated", "log10_prefactor_per_second_at_250_C": 12.1, "notes_on_the_results": {"doubts": ["An approximate top stands in for its transition state, so its rate is rough.", "Its top is a saddle that a separate search of ours found, and wasn't converged again here."]}}}}, "inhibitor_layers": {"Cl-covered Cu": {"no_layer": "No layer was built, since by r²SCAN+rVV10 the whole molecule leaves within a second even at 100 °C, and no reaction that was found would leave a lasting product within an hour at 1 kPa and up to 400 °C."}, "SiO₂": {"form": "a layer of SiC₃H₉ from SiMe₃(NMe₂), held by Si–O bonds, in place of some of the face's H (SiMe₃(NMe₂) + H* → SiC₃H₉* + C₂H₇N)", "molecules_in_the_cell": 4, "molecules_per_nm2": 2.8, "height_Å": 3.1, "bonds_to_the_face": {"Si–O": {"for_each_molecule": 1.0, "mean_Å": 1.67}}, "share_of_the_face_hidden_from_above": 0.79, "widest_opening_from_above_Å": 3.2, "widest_opening_with_one_missing_Å": 5.1, "face's_protons_left_in_the_cell": {"O–H": 2}, "energy_of_adding_the_first_eV": {"r²SCAN+rVV10": -1.06, "rev-vdW-DF2": -0.97, "optB88-vdW": -1.11, "HSE06-D3(BJ)": -1.12, "ωB97M-V": -1.06, "spread": "0.15 eV (14%)"}, "loss_by_heat": {"equation": "C₃H₉OSi* + H* → C₃H₁₀OSi", "doubts": ["Some of these results are doubtful; see the notes after them."], "reaction_energy_with_the_by_product_in_the_gas_eV": {"r²SCAN+rVV10": 2.16, "rev-vdW-DF2": 1.95, "optB88-vdW": 2.21, "HSE06-D3(BJ)": 2.31, "ωB97M-V": 2.17, "spread": "0.36 eV (17%)"}, "vibrations": "calculated and estimated", "log10_rate_per_molecule_per_second": {"r²SCAN+rVV10": [-5.6, -1.4, 1.1], "rev-vdW-DF2": [-0.4, 1.9], "optB88-vdW": [-6.0, -1.5, 1.2], "HSE06-D3(BJ)": [-7.2, -2.5, 0.2], "ωB97M-V": [-1.7, 0.8]}, "notes_on_the_results": {"doubts": ["Its top has no imaginary vibration among the atoms that were moved, so it's very flat, or needs more of the face to move.", "A path with a saddle 0.28 eV lower was passed over, for its poorer product or its other stages.", "The step C₃H₉OSi* + H* → C₃H₁₀OSi uses up a cell's 2 remaining acidic H, so by itself it can take at most 2 of its 4 molecules, and only thins the layer.", "The layer is crowded, in that its weakest molecule gains 0.4 eV less than a lone one in r²SCAN+rVV10. Any one molecule's loss can relieve that, so a fast loss may only thin the layer."]}}, "loss_by_H₂": {"equation": "C₃H₉Si* + H₂ → C₃H₁₀Si + H*", "doubts": ["Some of these results are doubtful; see the notes after them."], "reaction_energy_with_the_by_product_in_the_gas_eV": {"rev-vdW-DF2": 1.13, "optB88-vdW": 1.4, "HSE06-D3(BJ)": 1.21, "ωB97M-V": 1.29}, "vibrations": "calculated", "log10_rate_per_molecule_per_second": {"rev-vdW-DF2": [-24.9, -19.4, -15.7], "optB88-vdW": [-25.6, -20.0, -16.1], "HSE06-D3(BJ)": [-25.7, -16.2], "ωB97M-V": [-27.4, -21.4, -17.4]}, "notes_on_the_results": {"doubts": ["The layer is crowded, in that its weakest molecule gains 0.4 eV less than a lone one in r²SCAN+rVV10. Any one molecule's loss can relieve that, so a fast loss may only thin the layer."]}}}}, "precursor_on_a_full_layer": {"SiO₂": {"note": "These take the layer as given, though r²SCAN+rVV10 doesn't show it to stay at 350 °C.", "cell": "1.45 nm², with 149 atoms in the slab and its layer, 1×1 k-points and a cutoff of 540 eV", "not_searched": ["No attack on the inhibitor was searched, since none of the usual sorts suits it and this precursor."], "whole_molecule": {"held_by": "no bond or hydrogen bond, going by distances", "shortest_distances_Å": {"its O to the face's Si": 3.42}, "height_of_its_Ru_above_the_undisturbed_layer's_highest_heavy_atom_Å": 1.5, "bader_charge_of_the_bound_molecule_e": -0.02, "binding_energy_eV": {"r²SCAN+rVV10": -0.53, "rev-vdW-DF2": -0.45, "optB88-vdW": -0.72, "HSE06-D3(BJ)": -0.57, "ωB97M-V": -0.59, "spread": "0.27 eV (51%)"}, "vibrations": "estimated", "desorption": {"log10_rate_constant_per_second": {"r²SCAN+rVV10": [12.6, "at once", "at once"], "rev-vdW-DF2": ["at once", "at once", "at once"], "optB88-vdW": [10.3, 11.7, 12.6], "HSE06-D3(BJ)": [12.1, "at once", "at once"], "ωB97M-V": [11.8, "at once"]}}}, "other_reactions": [{"equation": "O–H* + Ru(tmm)(CO)₃ → O–Ru(CO)₃(tmm·H)*", "doubts": ["Some of these results are doubtful; see the notes after them."], "r²SCAN+rVV10": {"reaction_energy_eV": 1.49}, "notes_on_the_results": {"doubts": ["At 250 °C its product mostly falls back.", "Its saddle wasn't followed down to the reactants and the products."]}}]}}, "precursor_on_a_layer_with_one_molecule_missing": {"SiO₂": {"note": "These take the layer as given, though r²SCAN+rVV10 doesn't show it to stay at 350 °C.", "cell": "1.45 nm², with 137 atoms in the slab and its layer, 1×1 k-points and a cutoff of 540 eV", "not_searched": ["No attack on the inhibitor was searched, since none of the usual sorts suits it and this precursor."], "whole_molecule": {"held_by": "no bond or hydrogen bond, going by distances", "shortest_distances_Å": {"its H to the face's Si": 3.04}, "height_of_its_Ru_above_the_undisturbed_layer's_highest_heavy_atom_Å": 0.5, "bader_charge_of_the_bound_molecule_e": -0.01, "binding_energy_eV": {"r²SCAN+rVV10": -0.66, "rev-vdW-DF2": -0.52, "optB88-vdW": -0.85, "HSE06-D3(BJ)": -0.64, "ωB97M-V": -0.72, "spread": "0.33 eV (50%)"}, "vibrations": "estimated", "desorption": {"log10_prefactor_per_second_at_250_C": 17.6, "log10_rate_constant_per_second": {"r²SCAN+rVV10": [11.0, 12.3, "at once"], "rev-vdW-DF2": [12.6, "at once", "at once"], "optB88-vdW": [8.8, 10.5, 11.6], "HSE06-D3(BJ)": [12.4, "at once"], "ωB97M-V": [10.4, 11.8, 12.7]}}}, "fastest_reaction_by_r²SCAN+rVV10_at_250_C": {"equation": "O–H* + Ru(tmm)(CO)₃ → O–Ru(CO)₃(tmm·H)*", "doubts": ["Some of these results are doubtful; see the notes after them."], "sort": "addition of the face's O–H to its tmm ligand and its Ru", "lengths_at_its_top_Å": {"O–H, parting": 1.6, "H–C, forming": 1.22, "Ru–O, forming": 3.1}, "reaction_energy_eV": {"rev-vdW-DF2": 0.03, "optB88-vdW": -0.38, "HSE06-D3(BJ)": -0.05, "ωB97M-V": -0.35}, "vibrations": "estimated", "log10_prefactor_per_second_at_250_C": 12.5, "notes_on_the_results": {"doubts": ["By r²SCAN+rVV10 at 250 °C its product mostly falls back, so its rate rests on the assumed further step, and would be higher if that is quicker."]}}, "other_reactions": [{"equation": "Ru(tmm)(CO)₃ → Ru(tmm)(CO)₂* + CO", "r²SCAN+rVV10": {"reaction_energy_with_the_by_product_in_the_gas_eV": 1.1}}]}}, "comparison": {"about": "These are calculated steps on ideal slabs, and no forecast of whether or where a film grows, even where the methods agree. A rule that we built on such steps called 22 of 50 published cases of selective deposition rightly (44%), where always saying “no selectivity” gets 25. What follows comes from the same states as the rates above. The precursor's uptake is how often an empty site gains it for at least a second. Where the bound molecule stays that long, every collision is assumed to count, less any that a calculated saddle before that state turns back. Otherwise it's the collisions times the chance of its likeliest reaction that leaves its central atom there. It has a range where a product can fall back or carry that atom off, or where the whole molecule, if it ignored its neighbours, would fill most sites but leaves within a second, as the further step that uses that state up takes a second or no time. Where r²SCAN+rVV10 has a by-product leave within that second, its calculated exit is the further step, and gives no range. By our own criterion the inhibitor stays where a lone molecule takes the layer's form within 100 s at 100 Pa, and then can't return to the gas within a second. A form that loses an H to a metal, or an acidic one to a bare metallic nitride's N or a metal's adsorbed O (whose hop to the metal is assumed), stays instead unless it's over 0.2 eV uphill in free energy, with that H adsorbed or gone as H₂ at 0.1 Pa, and always where we lack the H's energy. The layer is then taken to be complete, unless heat removes one of its molecules, or takes one over the top of a scission on a metal (other than a β hydrogen's), within a second, which may only thin it, and the precursor then has no rate. Nor has it where a form that wouldn't last crosses such a top, or loses one of two fragments other than H, sooner than it returns to the gas. Otherwise, where no form stays the surface is taken to be clean, though a few molecules may still break there, and where only another form does, whose layer wasn't calculated, the precursor has no rate. A layer is full by our own cut-off on what a further molecule gains, and a missing molecule's site is as it was before the inhibitor came. Further bonds, cross-links and reactions of a molecule's leftover ligands are left out, and only a few sorts of loss were searched. A form that has given off a by-product is assumed not to return, though on a hydroxylated oxide it might, by taking a neighbouring OH's proton.", "the_inhibitor's_fate": {"Cl-covered Cu": {"r²SCAN+rVV10": ["doesn't stay", "doesn't stay", "doesn't stay"], "rev-vdW-DF2": ["doesn't stay", "doesn't stay", "doesn't stay"], "optB88-vdW": ["doesn't stay", "doesn't stay", "doesn't stay"]}, "SiO₂": {"r²SCAN+rVV10": ["stays", "stays", "is thinned by heat"], "rev-vdW-DF2": ["stays", "stays", "is thinned by heat"], "optB88-vdW": ["stays", "stays", "is thinned by heat"], "HSE06-D3(BJ)": ["stays", "stays", "is thinned by heat"], "ωB97M-V": ["stays", "stays", "is thinned by heat"]}}, "log10_of_the_precursor's_uptake_on_Cl-covered Cu_over_that_on_SiO₂": {"without the inhibitor": {"r²SCAN+rVV10": [-17.6, -13.1, "-11.3 to -8.7"], "rev-vdW-DF2": [-15.7, "-12.4 to -10.6", "-10.1 to -6.6"], "optB88-vdW": [-15.1, "-11.9 to -10.2", "-9.7 to -6.2"], "spread": [2.5, 2.9, 2.5]}}, "at_250_C": {"the inhibitor": "By r²SCAN+rVV10, on Cl-covered Cu the inhibitor doesn't stay, and on SiO₂ it stays. On SiO₂ the inhibitor's own barrier is rough, as its top is no saddle. On SiO₂ heat removes a better-held molecule of the layer in very roughly 10^1 s (C₃H₉OSi* + H* → C₃H₁₀OSi, +2.2 eV), but that uses up the acidic H, and so only thins it. What that leaves can differ from the calculated gap. On SiO₂ one more molecule would still lower the free energy, by about 0.5 eV. On SiO₂ our full layer is denser than most measured trimethylsilyl layers on silica, so a real one may block far less.", "without the inhibitor": "By r²SCAN+rVV10, on Cl-covered Cu the precursor is taken up by reacting (Ru(tmm)(CO)₃ → Ru(tmm)(CO)₂* + CO*, and then CO leaves to the gas), at under 10^-10 s⁻¹. On Cl-covered Cu part of that reaction's way has no calculated top, so the rate may be too high. On SiO₂ the precursor is taken up by reacting (O–H* + Ru(tmm)(CO)₃ → O–Ru(CO)₃(tmm·H)*), at about 10^-4 s⁻¹. Its calculated uptake is at least tenfold faster on SiO₂ by all 3 methods."}}}